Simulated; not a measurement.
{"formula": "CoRh3Al4", "space_group": "P4/mmm", "property": "magnetic moments under pressure", "method": {"name": "r²SCAN, from cells of slightly less and more volume with the shape and atoms relaxed, at 0 K", "program": "dft", "known_error": "In our tests of r²SCAN on three strongly magnetic metals, the net moment's fall with pressure was within 12% of the measured one in two of them, but three times too small in YFe₂, and in 29 crystals whose d ln m/d ln V was 1 or more, another meta-GGA found no magnetic order in half, and typically differed by a factor of two in the rest."}, "notes": ["The remaining notes are on the crystal's structure and ground state.", "r²SCAN puts the magnetic metals Cr, Fe and Co too low in energy beside many of their compounds, so one that has been made can seem unstable, most of all where that element is among its competing phases.", "r²SCAN can give a metal moments that are too large, or that the real one lacks, and can choose the wrong order."], "caution": "The crystal's structure or ground state is in some doubt; see the notes after the results.", "values": {"log_moment_slope_with_log_volume": 2.87, "hydrostatic_bulk_modulus_GPa": 206}, "structure": {"cell": {"a": 2.954, "c": 11.708}, "sites": [["Co", "1a", 0, 0, 0], ["Rh", "1b", 0, 0, 0.5], ["Rh", "2g", 0, 0, 0.2449], ["Al", "2h", 0.5, 0.5, 0.1149], ["Al", "2h", 0.5, 0.5, 0.3714]], "relaxed_in": "r²SCAN", "starting_structure": "a calculated one from the Alexandria database"}, "ground_state": {"method": "r²SCAN", "program": "dft", "energy_above_hull_meV_per_atom": 2, "magnetic_order": "ferromagnetic", "kind_of_order_is_decided_in_this_method": false}, "notes_on_the_results": {"notes": ["With 2% less and more volume (steps of 0.02 in ln V), and the shape and atoms relaxed, in the same magnetic order, the pressure changes by +4.30 and −3.92 GPa, which is a bulk modulus of 206 GPa. Each 1% of volume changes a by 0.34% and c by 0.32%.", "The integral of the spin density's size, which is 0.12 μB per atom, changes by −5.35% when squeezed and by +6.13% when stretched, so d ln m/d ln V is 2.87. The net moment changes by −0.025 and +0.030 μB per formula unit.", "The remaining notes are on the crystal's structure and ground state.", "The magnetic order is undecided, since the lowest states are too close to rank with confidence."]}, "run_times": {"this_property": ["r²SCAN relaxation in a fixed cell, 7 runs (8 atoms, 864 k-points, spin-polarised): from 10 s to 16 s (both of those: 3 steps) on 16 vCPUs (AMD EPYC), summing to 84 s."]}}